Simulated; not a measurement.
{"formula": "NaPbCl3", "space_group": "Cmcm", "property": "spin–orbit splittings at the band edges", "method": {"name": "r²SCAN with spin–orbit coupling", "program": "dft", "known_error": "In our tests on 11 semiconductors with no atom heavier than tellurium, r²SCAN's split-off energies were typically 5% under the measured ones (in Carrier and Wei, arXiv:cond-mat/0403409), while its gaps are usually too narrow, and its spin splittings have had only one test against measurement (Sakano et al., arXiv:1205.3005)."}, "notes": ["The bands, and so the gap, were made self-consistent with spin–orbit coupling, with no atom moved.", "The crystal has an inversion, which with time reversal keeps every level twofold, so no band's spins are split.", "Coordinates of k are in the reciprocal axes of the conventional cell.", "The remaining notes are on the crystal's structure and ground state.", "Without spin–orbit coupling, the gap in r²SCAN+rVV10 of a halide of Tl or Pb is typically about 10% too narrow.", "With spin–orbit coupling a gap in r²SCAN+rVV10 is usually too narrow, so it needn't be nearer the real one than the gap without."], "structure": {"cell": {"a": 3.977, "b": 13.067, "c": 10.241}, "sites": [["Na", "4c", 0, 0.2482, 0.25], ["Pb", "4a", 0, 0, 0], ["Cl", "4c", 0, 0.8988, 0.25], ["Cl", "8f", 0, 0.3525, 0.5768]], "relaxed_in": "r²SCAN+rVV10", "starting_structure": "a guess, made by putting other elements into another crystal's structure, and relaxing or resizing it with learned potentials"}, "values": {"r²SCAN_gap_without_the_coupling_eV": 3.79, "r²SCAN_gap_with_the_coupling_eV": 3.07, "valence_top_at": "near k = (0.21, 0, 0)", "conduction_bottom_at": "zone-boundary point k = (0, 1, 0)", "valence_spin_splitting_meV": 0, "valence_spin_splitting_coefficient_α_eV_Å": 0, "conduction_spin_splitting_meV": 0, "conduction_spin_splitting_coefficient_α_eV_Å": 0}, "ground_state": {"method": "r²SCAN+rVV10", "program": "dft", "energy_above_hull_meV_per_atom": 70, "magnetic_order": "none"}, "notes_on_the_results": {"notes": ["Without the coupling, neither edge is a threefold level that lies clear of the other bands, so no split-off energy is given.", "The remaining notes are on the crystal's structure and ground state.", "Another structure of this formula, one from OQMD in space group R3c, lies 28 meV per atom below the crystal."]}, "run_times": {"this_property": ["r²SCAN single point, 2 runs (10 atoms): 7 s (48 k-points) and 16 s (180 k-points) on 4 vCPUs (Intel Xeon).", "r²SCAN single point with band energies, 2 runs (10 atoms, 48 k-points): 10 s (bands at 21 k-points) and 16 s (bands at 51 k-points) on 4 vCPUs (Intel Xeon).", "r²SCAN+SOC single point with band energies (10 atoms, 48 k-points, with a search for the band edges over many further k-points): 8 s on 16 vCPUs (Intel Xeon).", "Together these used 5.4 vCPU-minutes."]}}